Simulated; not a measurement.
{"formula": "Co3TeO8", "space_group": "P6_3mc", "property": "band gap", "method": {"name": "HSE06, without phonons or spin–orbit coupling, but for the values that name the coupling", "program": "dft", "known_error": "We have no test on such magnets, and in our tests on 44 magnetic insulators of 3d metals HSE06 missed the measured gap by 0.7 eV on average."}, "notes": ["The least direct gap is taken within one spin.", "If this gap lies between the filled and the empty d levels of Co, HSE06 may overstate it, since in pyrite it sets such levels over 1 eV farther apart than GW does (Zhang and Jiang, 2021, Front. Chem. 9, 747972).", "HSE06's band edges were sought on its k-mesh, at points where the ground state's bands lie at or near their edges, and where its own levels pointed to a narrower gap. So a place that symmetry doesn't fix is usually taken from those bands, and is only rough.", "That is with the moments along c, and is only an estimate, since a magnet's band edges may be other states in the two methods.", "Coordinates of k are in the reciprocal axes of the conventional cell.", "The remaining notes are on the crystal's structure and ground state.", "r²SCAN+U can choose the wrong magnetic order, or give one to a crystal that really has none."], "caution": "The crystal's structure or ground state is in some doubt; see the notes after the results.", "values": {"band_gap_eV": 1.58, "gap_type": "indirect", "valence_top_at": "near k = (0.38, 0.24, 0)", "conduction_bottom_at": "Γ", "least_direct_gap_eV": 1.8, "least_direct_gap_at": "M", "band_gap_with_spin_orbit_eV": 1.58, "sizes_of_the_largest_moments_within_atomic_spheres_μB": {"O": 0.48, "Co": 0.14}}, "structure": {"cell": {"a": 5.641, "c": 8.897}, "sites": [["Co", "6c", 0.1702, 0.8298, 0], ["Te", "2b", "1/3", "2/3", 0.2766], ["O", "2a", 0, 0, 0.0889], ["O", "2b", "1/3", "2/3", 0.896], ["O", "6c", 0.1628, 0.8372, 0.3804], ["O", "6c", 0.4833, 0.5167, 0.1238]], "relaxed_in": "r²SCAN+U (U = 2.3 eV on Co)", "starting_structure": "a calculated one from the Alexandria database"}, "ground_state": {"method": "r²SCAN+U", "program": "dft", "energy_above_hull_meV_per_atom": 88, "band_gap_eV": 0.61, "band_gap_with_spin_orbit_eV": 0.61, "magnetic_order": "ferromagnetic", "kind_of_order_is_decided_in_this_method": false}, "notes_on_the_results": {"notes": ["Both edges belong to the minority spin.", "Spin–orbit coupling doesn't change the gap in r²SCAN+U on this structure, and so is taken not to change HSE06's.", "The remaining notes are on the crystal's structure and ground state.", "Learned potentials relaxed some other structures of this formula and put them higher, and DFT didn't calculate them, so one may still be lower.", "The magnetic order is undecided, since the lowest states are too close to rank with confidence."]}, "run_times": {"this_property": ["HSE06 single point with band energies (24 atoms, 48 k-points, bands at 7 k-points, spin-polarised): 2.4 min on 16 vCPUs (AMD EPYC)."]}}